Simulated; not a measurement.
{"material": "Cu(111) on TiAl-ended Ti₃AlC(001) (antiperovskite structure)", "family": "metal films on ceramics with which they would react", "design": {"metal": "Cu(111)", "substrate": "Ti3AlC(001):TiAl"}, "interface": "Cu(111) on TiAl-ended Ti₃AlC(001) (antiperovskite structure)", "metal_structure": "fcc", "model": "A clean film on a clean face, at 0 K. It is strained to a common cell with at least six of its atoms to a layer, and never to a smaller one or a multiple of that, even where the two lattices match, so it usually meets the face at many different sites. The work of adhesion is the work to part them, or twice the metal's surface energy if that is less. The contact angle follows from it by the Young–Dupré equation.", "method": "r²SCAN+rVV10 with PAW at 450 eV, in the DFT code. The learned potential PET-MAD searched for the face's reconstruction and the film's placing, and DFT relaxed the lowest that it found, with the ceramic's lower half held and the film's outer layers rigid. There is no dipole correction. Each material's crystal and surface energy, and an insulator's band edges, were calculated once beforehand, and aren't among this design's timed runs.", "check_against_measurements": {"summary": "This method failed its check. On 45 pairs that would react, changes in the work of adhesion were 1.3 J/m² from those of liquid drops, mostly read at second hand, where 0.45 was allowed and predicting none gives 0.94. Under half of the large changes had the right sign. The drops' works were divided by 0.78, for temperature. A real drop lies on the products of its reaction, while this film lies on the unreacted crystal. The angle was not scored, and the height and any barrier are unchecked.", "properties": {}}, "known_limit": "The work to part is the strained film's, while the metal's surface energy is the unstrained one. The contact angle, the cap on the work of adhesion and any interface energy therefore mix the two, and may be biased where the strain changes the film's area by over 5%, as it does in this cell. The size of that bias wasn't calculated.", "warnings": ["This face's ending names its highest atoms, or an ionic crystal's highest cation, which needn't make up its whole outer plane."], "work_of_adhesion_J_per_m2": 3.1, "work_to_part_J_per_m2": 3.1, "work_to_part_before_sides_relax_J_per_m2": 3.28, "work_to_part_by_PET_MAD_J_per_m2": 2.66, "given_back_as_sides_relax_J_per_m2": {"film": 0.14, "ceramic": 0.03}, "contact_angle_degrees": 48, "metal_surface_energy_J_per_m2": 1.85, "ceramic_surface_energy_mean_of_both_faces_J_per_m2": 2.25, "first_layer_above_highest_ceramic_atom_angstrom": 2.11, "first_layer_to_nearest_ceramic_atom": {"Cu–Ti": {"least_angstrom": 2.43, "mean_angstrom": 2.73, "film_atoms": 15, "film_atoms_near_the_least": 8, "near_means_within_angstrom": 0.35}, "Cu–Al": {"least_angstrom": 2.4, "mean_angstrom": 2.77, "film_atoms": 15, "film_atoms_near_the_least": 9, "near_means_within_angstrom": 0.35}, "Cu–C": {"least_angstrom": 4.42, "mean_angstrom": 4.56, "film_atoms": 15, "film_atoms_near_the_least": 14, "near_means_within_angstrom": 0.35}}, "in_the_top_angstrom_of_a_cell_of_the_bare_face": "1 Ti and 1 Al", "area_angstrom2": 86.5, "film_principal_strains": [0.045, 0.0056], "angle_as_laid_between_film_shortest_in_plane_bond_and_face_shortest_repeat_degrees": 12.5, "k_mesh": [3, 3, 1], "crystals": ["Ti₃AlC is indexed in Pm-3m, with a = 4.160 Å, as DFT relaxed it. It started from the Materials Project's entry mp-3271, which PET-MAD relaxed first."], "structure_relaxed_by_PET_MAD": {"cell_angstrom": [[4.16, 8.321, 0.0], [-8.321, 4.16, 0.0], [0.0, 0.0, 25.732]], "elements": ["Ti", "Ti", "Ti", "Ti", "Ti", "Al", "Al", "Al", "Al", "Al", "Ti", "Ti", "Ti", "Ti", "Ti", "Ti", "Ti", "Ti", "Ti", "Ti", "C", "C", "C", "C", "C", "Ti", "Ti", "Ti", "Ti", "Ti", "Al", "Al", "Al", "Al", "Al", "Ti", "Ti", "Ti", "Ti", "Ti", "Ti", "Ti", "Ti", "Ti", "Ti", "C", "C", "C", "C", "C", "Cu", "Cu", "Cu", "Cu", "Cu", "Cu", "Cu", "Cu", "Cu", "Cu", "Cu", "Cu", "Cu", "Cu", "Cu", "Cu", "Cu", "Cu", "Cu", "Cu", "Cu", "Cu", "Cu", "Cu", "Cu", "Cu", "Cu", "Cu", "Cu", "Cu", "Cu", "Cu", "Cu", "Cu", "Cu", "Cu", "Cu", "Cu", "Cu", "Cu", "Cu", "Cu", "Cu", "Cu", "Cu", "Cu", "Cu", "Cu", "Cu", "Cu", "Cu", "Cu", "Cu", "Cu", "Cu", "Cu", "Cu", "Cu", "Cu", "Cu"], "positions_angstrom": [[-2.085, 2.094, 11.9], [-2.007, 6.269, 11.909], [-2.093, 10.377, 11.877], [-6.311, 6.265, 11.92], [2.119, 6.21, 11.898], [-4.244, 4.156, 11.847], [-4.09, 8.297, 11.882], [4.135, 8.28, 11.841], [-0.016, 4.195, 11.891], [0.054, 8.348, 11.851], [-2.085, 4.162, 9.841], [-2.068, 8.318, 9.822], [-6.252, 4.161, 9.824], [2.09, 4.159, 9.838], [2.086, 8.318, 9.814], [-4.165, 2.083, 9.818], [-4.166, 6.237, 9.841], [-4.158, 10.386, 9.816], [-0.01, 2.088, 9.833], [0.006, 6.234, 9.83], [-2.086, 2.082, 9.825], [-2.078, 6.239, 9.826], [-2.081, 10.398, 9.808], [-6.25, 6.242, 9.833], [2.086, 6.236, 9.821], [-2.08, 2.08, 7.746], [-2.08, 6.241, 7.746], [-2.08, 10.401, 7.746], [-6.241, 6.241, 7.746], [2.08, 6.241, 7.746], [-4.16, 4.16, 7.746], [-4.16, 8.321, 7.746], [0.0, 0.0, 7.746], [-0.0, 4.16, 7.746], [-0.0, 8.321, 7.746], [-2.08, 4.16, 5.813], [-2.08, 8.321, 5.813], [-6.241, 4.16, 5.813], [2.08, 4.16, 5.813], [2.08, 8.321, 5.813], [-4.16, 2.08, 5.815], [-4.16, 6.241, 5.815], [-4.16, 10.401, 5.815], [-0.0, 2.08, 5.815], [-0.0, 6.241, 5.815], [-2.08, 2.08, 5.5], [-2.08, 6.241, 5.5], [-2.08, 10.401, 5.5], [-6.24, 6.241, 5.5], [2.08, 6.241, 5.5], [-3.905, 13.422, 14.068], [-4.415, 10.859, 13.925], [-1.001, 16.736, 14.077], [-1.35, 14.187, 14.256], [-5.802, 15.071, 14.286], [-6.381, 12.524, 13.817], [-7.117, 10.034, 14.196], [-3.366, 15.854, 14.109], [-7.731, 16.696, 14.148], [-8.342, 14.239, 13.845], [-8.982, 11.694, 14.076], [-5.324, 17.516, 14.109], [-1.947, 11.798, 14.03], [-10.894, 13.31, 14.075], [-7.36, 19.236, 14.133], [-2.916, 14.432, 16.158], [-3.439, 11.931, 16.111], [-4.014, 9.47, 16.121], [-0.41, 15.329, 16.205], [-4.81, 16.148, 16.217], [-5.394, 13.565, 16.147], [-5.923, 11.125, 16.067], [-2.357, 16.951, 16.176], [-6.792, 17.786, 16.156], [-7.362, 15.245, 16.159], [-7.863, 12.783, 16.063], [-4.325, 18.64, 16.19], [-9.264, 16.914, 16.198], [-9.817, 14.436, 16.054], [-10.39, 11.963, 16.157], [-1.869, 15.517, 18.176], [-2.423, 13.02, 18.176], [-2.978, 10.524, 18.176], [-3.533, 8.028, 18.176], [-3.81, 17.181, 18.176], [-4.365, 14.684, 18.176], [-4.92, 12.188, 18.176], [-5.474, 9.692, 18.176], [-5.752, 18.845, 18.176], [-6.306, 16.349, 18.176], [-6.861, 13.852, 18.176], [-7.416, 11.356, 18.176], [-8.248, 18.013, 18.176], [-8.803, 15.517, 18.176], [-9.357, 13.02, 18.176], [-3.903, 13.298, 20.232], [-4.457, 10.802, 20.232], [-0.852, 16.626, 20.232], [-1.406, 14.13, 20.232], [-5.844, 14.962, 20.232], [-6.399, 12.466, 20.232], [-6.954, 9.969, 20.232], [-3.348, 15.794, 20.232], [-7.786, 16.626, 20.232], [-8.34, 14.13, 20.232], [-8.895, 11.634, 20.232], [-5.29, 17.458, 20.232], [-1.961, 11.634, 20.232], [-10.837, 13.298, 20.232], [-7.231, 19.122, 20.232]]}, "structure_relaxed_by_DFT": {"cell_angstrom": [[4.16, 8.321, 0.0], [-8.321, 4.16, 0.0], [0.0, 0.0, 25.732]], "elements": ["Ti", "Ti", "Ti", "Ti", "Ti", "Al", "Al", "Al", "Al", "Al", "Ti", "Ti", "Ti", "Ti", "Ti", "Ti", "Ti", "Ti", "Ti", "Ti", "C", "C", "C", "C", "C", "Ti", "Ti", "Ti", "Ti", "Ti", "Al", "Al", "Al", "Al", "Al", "Ti", "Ti", "Ti", "Ti", "Ti", "Ti", "Ti", "Ti", "Ti", "Ti", "C", "C", "C", "C", "C", "Cu", "Cu", "Cu", "Cu", "Cu", "Cu", "Cu", "Cu", "Cu", "Cu", "Cu", "Cu", "Cu", "Cu", "Cu", "Cu", "Cu", "Cu", "Cu", "Cu", "Cu", "Cu", "Cu", "Cu", "Cu", "Cu", "Cu", "Cu", "Cu", "Cu", "Cu", "Cu", "Cu", "Cu", "Cu", "Cu", "Cu", "Cu", "Cu", "Cu", "Cu", "Cu", "Cu", "Cu", "Cu", "Cu", "Cu", "Cu", "Cu", "Cu", "Cu", "Cu", "Cu", "Cu", "Cu", "Cu", "Cu", "Cu", "Cu", "Cu"], "positions_angstrom": [[-2.069, 2.116, 11.918], [-2.045, 6.244, 11.931], [-2.103, 10.378, 11.894], [-6.272, 6.262, 11.94], [2.112, 6.194, 11.92], [-4.233, 4.14, 11.793], [-4.096, 8.301, 11.828], [4.141, 8.283, 11.808], [-0.012, 4.191, 11.823], [0.044, 8.343, 11.818], [-2.085, 4.159, 9.829], [-2.082, 8.318, 9.818], [-6.241, 4.16, 9.816], [2.093, 4.16, 9.831], [2.078, 8.319, 9.818], [-4.162, 2.073, 9.812], [-4.162, 6.237, 9.828], [-4.157, 10.404, 9.811], [-0.003, 2.086, 9.831], [0.006, 6.234, 9.825], [-2.082, 2.078, 9.834], [-2.078, 6.238, 9.833], [-2.08, 10.398, 9.817], [-6.244, 6.241, 9.842], [2.085, 6.24, 9.831], [-2.08, 2.08, 7.746], [-2.08, 6.241, 7.746], [-2.08, 10.401, 7.746], [-6.241, 6.241, 7.746], [2.08, 6.241, 7.746], [-4.16, 4.16, 7.746], [-4.16, 8.321, 7.746], [0.0, 0.0, 7.746], [0.0, 4.16, 7.746], [0.0, 8.321, 7.746], [-2.08, 4.16, 5.813], [-2.08, 8.321, 5.813], [-6.241, 4.16, 5.813], [2.08, 4.16, 5.813], [2.08, 8.321, 5.813], [-4.16, 2.08, 5.815], [-4.16, 6.241, 5.815], [-4.16, 10.401, 5.815], [-0.0, 2.08, 5.815], [-0.0, 6.241, 5.815], [-2.08, 2.08, 5.5], [-2.08, 6.241, 5.5], [-2.08, 10.401, 5.5], [-6.24, 6.241, 5.5], [2.08, 6.241, 5.5], [-3.918, 13.448, 14.033], [-4.393, 10.879, 13.899], [-1.001, 16.753, 14.041], [-1.37, 14.229, 14.252], [-5.835, 15.071, 14.271], [-6.386, 12.525, 13.787], [-7.12, 10.043, 14.185], [-3.382, 15.872, 14.077], [-7.747, 16.723, 14.105], [-8.348, 14.255, 13.812], [-8.99, 11.693, 14.058], [-5.326, 17.509, 14.088], [-1.94, 11.843, 13.995], [-10.906, 13.303, 14.057], [-7.37, 19.238, 14.122], [-2.925, 14.442, 16.114], [-3.436, 11.944, 16.059], [-4.017, 9.478, 16.075], [-0.404, 15.333, 16.165], [-4.818, 16.141, 16.166], [-5.398, 13.57, 16.098], [-5.921, 11.128, 16.023], [-2.355, 16.948, 16.125], [-6.788, 17.786, 16.106], [-7.377, 15.256, 16.108], [-7.861, 12.79, 16.017], [-4.324, 18.635, 16.147], [-9.267, 16.929, 16.144], [-9.819, 14.446, 16.006], [-10.39, 11.965, 16.115], [-1.866, 15.511, 18.108], [-2.42, 13.015, 18.108], [-2.975, 10.519, 18.108], [-3.53, 8.023, 18.108], [-3.807, 17.176, 18.108], [-4.362, 14.679, 18.108], [-4.916, 12.183, 18.108], [-5.471, 9.687, 18.108], [-5.748, 18.84, 18.108], [-6.303, 16.343, 18.108], [-6.858, 13.847, 18.108], [-7.413, 11.351, 18.108], [-8.245, 18.008, 18.108], [-8.8, 15.511, 18.108], [-9.354, 13.015, 18.108], [-3.9, 13.292, 20.164], [-4.454, 10.796, 20.164], [-0.848, 16.621, 20.164], [-1.403, 14.125, 20.164], [-5.841, 14.957, 20.164], [-6.396, 12.46, 20.164], [-6.95, 9.964, 20.164], [-3.345, 15.789, 20.164], [-7.782, 16.621, 20.164], [-8.337, 14.125, 20.164], [-8.892, 11.628, 20.164], [-5.286, 17.453, 20.164], [-1.958, 11.628, 20.164], [-10.833, 13.292, 20.164], [-7.228, 19.117, 20.164]]}, "notes_on_the_results": {"warnings": ["By PET-MAD's energies of known phases, these two would react, by 0.05 eV an atom. This is their contact before any new phase has grown."]}, "run_times": ["search of a film's placings with PET-MAD (110 atoms): 49 s on 16 vCPUs (Intel Xeon).", "r²SCAN+rVV10 relaxation of a slab, 5 runs (50 to 110 atoms): 47 to 290 s each on 16 vCPUs (AMD EPYC, Intel Xeon)."]}